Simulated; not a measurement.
{"formula": "Cu2MoSe4", "space_group": "I-42m", "property": "Seebeck coefficient against doping and temperature", "of": {"carriers": "electrons"}, "method": {"name": "Boltzmann equation at a constant relaxation time, on r²SCAN's bands with spin–orbit coupling and without rVV10", "program": "The DFT code and BoltzTraP2 26.3.1", "known_error": "In our tests on 18 doped crystals with gaps under 1 eV in r²SCAN, it missed 76 measured coefficients by 24 μV/K in the median, and nine in ten by under 100."}, "notes": ["BoltzTraP2 interpolated the bands from 121 k-points that symmetry leaves distinct, and misses further points near the edges by about 1 meV.", "Each mass is that of one parabolic band with as many electrons and the same conductivity or Seebeck coefficient. Those are of the electrons alone, and count the undoped crystal's own among them.", "The values without an axis are for grains of all orientations side by side.", "While one sign of carrier conducts, the coefficient depends on how the relaxation time changes with energy, and not on its length. The second set of values has scattering in proportion to the density of states, which in doped crystals missed measurements by more, nearly always falling short, and sometimes had the wrong sign.", "Doping only moves the Fermi level in the static crystal's bands, which is crude at 10²¹ per cm³. Phonon drag and polarons are left out, and whether the crystal can be so doped or so heated isn't calculated.", "The remaining notes are on the crystal's structure and ground state.", "r²SCAN+rVV10 puts Cu's and Ag's filled d levels too high, so such a compound's gap is typically 0.6 to 1.1 eV too narrow, and can close."], "caution": "Some of these results are doubtful; see the notes after them.", "structure": {"cell": {"a": 5.502, "c": 10.731}, "sites": [["Cu", "4c", 0, 0.5, 0], ["Mo", "2a", 0, 0, 0], ["Se", "8i", 0.2442, 0.2442, 0.1309]], "relaxed_in": "r²SCAN+rVV10", "starting_structure": "a calculated one, made by putting other elements into a structure from the Materials Project or the Crystallography Open Database and relaxing it with the learned potential PET-OMat"}, "values": {"net_doping_per_cm3": [1e+18, 1e+19, 1e+20, 1e+21], "seebeck_coefficient_microvolt_per_K": {"300 K": [-628, -431, -245, -95], "600 K": [-736, -539, -343, -163], "900 K": [-48, -559, -393, -202]}, "seebeck_coefficient_with_scattering_by_density_of_states_microvolt_per_K": {"300 K": [-527, -331, -154, -48], "600 K": [-647, -452, -258, -92], "900 K": [205, -457, -320, -136]}, "seebeck_coefficient_by_axis_microvolt_per_K": {"a": {"300 K": [-624, -427, -242, -92], "600 K": [-730, -533, -337, -156], "900 K": [-19, -549, -386, -194]}, "c": {"300 K": [-649, -452, -262, -109], "600 K": [-766, -568, -372, -194], "900 K": [-187, -597, -423, -231]}}, "conductivity_over_relaxation_time_1e18_per_ohm_m_s": {"300 K": [0.016, 0.16, 1.5, 13], "600 K": [0.012, 0.12, 1.2, 10], "900 K": [0.027, 0.095, 0.91, 8.3]}, "conductivity_over_relaxation_time_by_axis_1e18_per_ohm_m_s": {"a": {"300 K": [0.02, 0.2, 1.9, 16], "600 K": [0.015, 0.15, 1.5, 13], "900 K": [0.034, 0.11, 1.1, 9.8]}, "c": {"300 K": [0.0067, 0.067, 0.67, 6.3], "600 K": [0.0062, 0.062, 0.62, 6.0], "900 K": [0.014, 0.056, 0.55, 5.3]}}, "undoped_seebeck_coefficient_microvolt_per_K": {"600 K": 321, "900 K": 270}, "undoped_seebeck_coefficient_with_scattering_by_density_of_states_microvolt_per_K": {"600 K": 576, "900 K": 419}, "undoped_seebeck_coefficient_by_axis_microvolt_per_K": {"a": {"600 K": 335, "900 K": 294}, "c": {"600 K": 248, "900 K": 146}}, "undoped_conductivity_over_relaxation_time_1e18_per_ohm_m_s": {"600 K": 0.00061, "900 K": 0.029}, "undoped_conductivity_over_relaxation_time_by_axis_1e18_per_ohm_m_s": {"a": {"600 K": 0.00076, "900 K": 0.037}, "c": {"600 K": 0.00029, "900 K": 0.014}}, "undoped_carriers_of_each_sign_per_cm3": {"600 K": 1.7e+16, "900 K": 9.7e+17}, "fermi_level_above_the_conduction_band_bottom_eV": {"300 K": [-0.12, -0.06, 0.01, 0.11], "600 K": [-0.31, -0.19, -0.07, 0.08], "900 K": [-0.49, -0.35, -0.17, 0.03]}, "conductivity_mass_in_electron_masses": {"300 K": [1.8, 1.8, 1.9, 2.2], "600 K": [2.3, 2.3, 2.4, 2.7], "900 K": [3.0, 3.0, 3.1, 3.4]}, "seebeck_mass_in_electron_masses": {"300 K": [2.8, 2.9, 3.0, 3.4], "600 K": [3.3, 3.3, 3.3, 3.4], "900 K": [3.3, 3.3, 3.3, 3.3]}, "highest_power_factor_over_relaxation_time_1e10_W_per_m_K2_s": {"300 K": 13, "600 K": 28, "900 K": 34}, "doping_at_that_power_factor_per_cm3": {"300 K": 5e+20, "600 K": 1e+21, "900 K": 1e+21}, "seebeck_coefficient_at_that_power_factor_microvolt_per_K": {"300 K": -137, "600 K": -163, "900 K": -202}, "gap_of_these_bands_eV": 1.0}, "ground_state": {"method": "r²SCAN+rVV10", "program": "dft", "energy_above_hull_meV_per_atom": 37, "magnetic_order": "none"}, "notes_on_the_results": {"notes": ["The undoped crystal's own electrons and holes change the coefficient by 10 μV/K or more up to 10¹⁹ per cm³ at 900 K, and the second set's often at heavier doping and lower temperature too. Those values hang on the gap, and on giving electrons and holes the same relaxation time. r²SCAN usually makes a gap too narrow. HSE06 gives these bands a gap of 1.51 eV.", "The bands have a gap of 1.00 eV, against a gap of 1.01 eV without spin–orbit coupling.", "Within 0.3 eV of their bottom, the conduction bands have minima at the zone-boundary point k = (0, 0, 1) (one valley), at the zone-boundary point k = (0, 0, 1) (one valley, 0.04 eV higher), at a point near k = (0.36, 0.36, 0) (4 valleys, in one spin–orbit branch, 0.23 eV higher) and at the zone-boundary point k = (0.5, 0.5, 0) (2 valleys, in one spin–orbit branch, 0.25 eV higher). Here k is in the reciprocal axes of the conventional cell. Valleys with a barrier of under 15 meV between them count as one. Where the coupling parts the spins, a valley that is named for a point may lie beside it.", "The undoped values hang on the gap, and the coefficient above all on the assumption that electrons and holes have the same relaxation time. At 600 K they hold only for a perfect crystal, since a real one's defects can outnumber so few carriers. At 300 K the gap is too wide for the sums to give them.", "The highest power factor is sought among the dopings of 10¹⁷ to 10²¹ per cm³ that give the coefficient the carriers' own sign, and leave the Fermi level within 0.5 eV of the gap. At 600 and 900 K it is still rising at one of those limits."]}, "run_times": {"this_property": ["r²SCAN single point, 2 runs (7 atoms): 8 s (75 k-points) and 15 s (245 k-points) on 4 vCPUs (AMD EPYC).", "r²SCAN single point with band energies, 2 runs (7 atoms, 75 k-points): 12 s (bands at 31 k-points) and 20 s (bands at 63 k-points) on 4 vCPUs (AMD EPYC).", "r²SCAN+SOC single point with band energies, 3 runs (7 atoms, 75 k-points): from 12 s (bands at 30 k-points) to 26 s (bands at 31 k-points) on 16 vCPUs, summing to 62 s.", "BoltzTraP2, band interpolation and Boltzmann transport (7 atoms, 16 bands, 121 irreducible k-points): 7 s on 4 vCPUs (AMD EPYC).", "BoltzTraP2, band interpolation and search for valleys (7 atoms, 16 bands, 121 irreducible k-points): 3 s on 4 vCPUs (AMD EPYC).", "Together these used 21 vCPU-minutes."]}}